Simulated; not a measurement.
{"formula": "Li4GaRh3O8", "space_group": "R-3m", "property": "band gap", "method": {"name": "HSE06, without phonons or spin–orbit coupling, but for the values that name the coupling", "program": "dft", "known_error": "In our tests on 13 compounds of Ru, Rh or Os without moments, to which it gave under 2.3 eV, HSE06's gap was always wider than the measured one, by 0.35 eV on average."}, "notes": ["Whether the gap is direct is left open, since the calculated cell is nearly 4 copies of a smaller one, whose bands it folds together.", "If this gap lies between the filled and the empty d levels of Rh, excitations within that shell can absorb light far below it."], "structure": {"cell": {"a": 6.01, "c": 14.204}, "sites": [["Li", "3a", 0, 0, 0], ["Li", "9e", 0.5, 0, 0], ["Ga", "3b", 0, 0, 0.5], ["Rh", "9d", 0.5, 0, 0.5], ["O", "6c", 0, 0, 0.2433], ["O", "18h", 0.1621, 0.8379, 0.5761]], "relaxed_in": "r²SCAN", "starting_structure": "a calculated one from the Alexandria database"}, "values": {"band_gap_eV": 3.37, "gap_type": null, "least_direct_gap_eV": null, "band_gap_with_spin_orbit_eV": 3.37}, "ground_state": {"method": "r²SCAN", "program": "dft", "energy_above_hull_meV_per_atom": 2, "band_gap_eV": 1.86, "magnetic_order": "none"}, "notes_on_the_results": {"notes": ["Spin–orbit coupling doesn't change the gap in r²SCAN on this structure, and so is taken not to change HSE06's."]}, "run_times": {"this_property": ["HSE06 single point (16 atoms, 4×4×4 k-mesh): 15 s on 16 vCPUs (Intel Xeon).", "r²SCAN+SOC single point with band energies (16 atoms, 4×4×4 k-mesh, with a search for the band edges over many further k-points): 6 s on 16 vCPUs (Intel Xeon).", "Together these used 5.6 vCPU-minutes.", "Of these, the runs added for a study of the band edges with spin–orbit coupling (methods run: r²SCAN+SOC) used 96 vCPU-seconds.", "A calculation may also rest on runs that weren't added for it."]}}